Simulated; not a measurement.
{"formula": "C7H6ClN5Zn", "space_group": "P2_1/c", "property": "Bader charges", "method": {"name": "r²SCAN+rVV10, with Bader's analysis of the density", "program": "our DFT code", "known_error": "In our tests on over 100 crystals, our DFT code's and VASP's mean charges of an element differed by 0.01 e in the median, and by about 0.3 e at most, in perchlorates, where our DFT code's match a calculation with all the electrons."}, "notes": ["Sites are numbered by element in the order of the structure's list, and are given only where an element's atoms differ by 0.05 e or more.", "A Bader charge is not an oxidation state: in a salt it's usually smaller, and in an alloy it also counts how the atoms share the space.", "Our own script averages the atoms' charges, and gives any maximum of the density on a bond between two like atoms of a non-metal or metalloid to those atoms.", "The remaining notes are on the crystal's structure and ground state.", "The gap in r²SCAN+rVV10 is typically 20 to 30% too narrow, by our tests."], "values": {"mean_charges_e": {"Zn": 1.23, "C": 0.3, "N": -0.66, "H": 0.1, "Cl": -0.68}, "charges_of_unlike_sites_e": {"C1": 1.07, "C2": 0.02, "C3": 0.5, "C4": -0.01, "C5": -0.02, "C6": 0.01, "C7": 0.52, "N1": -0.84, "N2": -0.85, "N3": -0.09, "N4": -0.12, "N5": -1.37}, "mean_basin_volumes_Å3": {"Zn": 11.9, "C": 9.6, "N": 13.4, "H": 6.3, "Cl": 36.1}}, "structure": {"cell": {"a": 8.655, "b": 9.206, "c": 14.095, "beta": 124.01}, "sites": [["Zn", "4e", 0.0666, 0.2287, 0.408], ["C", "4e", 0.0272, 0.0442, 0.7337], ["C", "4e", 0.2043, 0.0752, 0.7447], ["C", "4e", 0.3145, 0.0832, 0.0918], ["C", "4e", 0.3608, 0.6307, 0.3916], ["C", "4e", 0.366, 0.5218, 0.325], ["C", "4e", 0.4673, -0.0005, 0.1663], ["C", "4e", 0.4798, 0.2111, 0.0355], ["N", "4e", 0.0406, 0.6154, 0.7148], ["N", "4e", 0.0926, 0.0599, 0.3313], ["N", "4e", 0.2057, 0.5536, 0.7503], ["N", "4e", 0.2367, 0.0513, 0.3193], ["N", "4e", 0.319, 0.1875, 0.0266], ["H", "4e", 0.1782, 0.0663, 0.6594], ["H", "4e", 0.1828, 0.0673, 0.0828], ["H", "4e", 0.2442, 0.1883, 0.7712], ["H", "4e", 0.2362, 0.6537, 0.3898], ["H", "4e", 0.4534, 0.5832, 0.7156], ["H", "4e", 0.4784, 0.204, 0.4817], ["Cl", "4e", 0.1147, 0.7085, 0.0288]], "relaxed_in": "r²SCAN+rVV10", "starting_structure": "a measured one from the Crystallography Open Database"}, "ground_state": {"method": "r²SCAN+rVV10", "program": "our DFT code", "energy_above_hull_meV_per_atom": 231, "magnetic_order": "none"}, "notes_on_the_results": {"notes": ["The basins leave out 5% of the cell, where the density is under 0.001 electrons per bohr³."]}, "run_times": {"this_property": ["Our DFT code, r²SCAN+rVV10 single point with Bader charges (80 atoms, 54 k-points): 56 s on 16 vCPUs (AMD EPYC)."]}}